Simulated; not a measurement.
{"formula": "Na2NiO2", "space_group": "Cmc2_1", "property": "second-order optical susceptibility", "method": {"name": "r²SCAN perturbation theory to third order, for the electrons at low frequency with the ions held, on the structure from r²SCAN+U (U = 2.4 eV on Ni)", "program": "The DFT code for the response for the crystal's structure, with our own scripts for the figures over directions", "known_error": "In our tests on 17 crystals with gaps over 1.5 eV in r²SCAN, a main entry was typically 15% from the one measured with infrared light and at worst 3 times it, in NaNO₂, and small entries were far rougher."}, "notes": ["The response has local fields but no excitons, and keeps r²SCAN's own gap, which is about 1.5 eV on its k-mesh, though a mesh can miss the band edges.", "d is half of χ⁽²⁾, in Voigt's notation with x, y and z along a, b and c. Symmetry, and Kleinman's at low frequency, gives the entries that aren't listed, and all change sign in the inverted crystal.", "A powder's d is Kurtz and Perry's root mean square over orientations, which ignores phase matching. The largest d is a size, without its sign.", "Miller's ratio is the powder's d over the cube of the mean linear susceptibility.", "The remaining notes are on the crystal's structure and ground state.", "In a compound of low-spin Fe, Co or Ni without moments, the gap in r²SCAN+U can be too wide as well as too narrow."], "structure": {"cell": {"a": 2.811, "b": 10.034, "c": 8.233}, "sites": [["Na", "4a", 0, 0.1041, 0], ["Na", "4a", 0, 0.3501, 0.1781], ["Ni", "4a", 0, 0.3785, 0.8459], ["O", "4a", 0, 0.0199, 0.2578], ["O", "4a", 0, 0.2212, 0.4406]], "relaxed_in": "r²SCAN+U (U = 2.4 eV on Ni)", "starting_structure": "a measured one from the Crystallography Open Database"}, "values": {"powder_d_pm_per_V": 1.99, "largest_d_with_pump_and_harmonic_polarised_alike_pm_per_V": 3.44, "light_polarised_for_that_d": "at θ = 49° from z and φ = 0° from x", "d_pm_per_V": {"d31": 2.64, "d33": 1.7, "d32": -0.08}, "refractive_indices_for_light_polarised": {"along a": 2.209, "along b": 1.879, "along c": 1.883}, "miller_ratio_pm_per_V": 0.075}, "ground_state": {"method": "r²SCAN+U", "program": "dft", "energy_above_hull_meV_per_atom": 0, "magnetic_order": "none"}, "notes_on_the_results": {"notes": ["The third order and the refractive indices are calculated without the U, so their gap is usually narrower than the ground state's, and the electrons' response may be too large. With the U the electrons' mean linear susceptibility is 2.70, against 2.99 without it, which by Miller's rule would multiply χ⁽²⁾ by about 0.74. The tests that give the known error had no crystal that needs a U.", "The structure was relaxed with older ones."]}, "run_times": {"this_property": ["r²SCAN DFPT Raman tensors and χ⁽²⁾ with their ground state (10 atoms, 192 k-points, further k-points of its own for the field's response): 66 s on 16 vCPUs (Intel Xeon)."]}}